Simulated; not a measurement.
{"molecule": "ScCl3(AsH3)", "what": "The cross section and rate for the ionisation of (arsine)trichloroscandium by electrons, with its polarisability, in the gas", "formula": "H3AsCl3Sc", "ligands": {"AsH3": "arsine"}, "about": "Each species is calculated as one molecule in vacuum, in its lowest form found. Molecules are chosen to fill series, and some have never been made.", "series": ["The ions of MCl3(AsH3), in the gas", "The ions of ScCl3L (L neutral), in the gas"], "method": {"structure": "The lowest form found of the neutral, a singlet, from starts that the learned potential OrbMol-v2 proposed. It was relaxed in ωB97X-D3(BJ), in PySCF.", "cross_section": "The binary-encounter-Bethe (BEB) model of Kim and Rudd (Phys. Rev. A 50, 3954), a formula with no fitted constant, on the binding and kinetic energies of Hartree–Fock orbitals from PySCF 2.15.1. Those are in def2-TZVP. The level with the largest share (95%) of the orbital that ωB97X-D3(BJ)'s ion lacks is moved to ωB97M-V's vertical ionisation energy, as is any that lies above that, and the others keep Hartree–Fock's energies, which are often too deep. The rates depend strongly on those levels, so they're rougher than the peak. It's the total over all the ions that a collision gives, but leaves out excitation followed by autoionisation. Orbitals of like energies are listed together. Atoms beyond Ne have that basis uncontracted, and SBKJC core potentials, after Huo and Kim (Chem. Phys. Lett. 319, 576). Ionisation from those cores is left out.", "on_G₀W₀'s_levels": "The same sum, on ωB97X-D3(BJ)'s orbitals in that basis, with their binding energies from PySCF's G₀W₀ (density-fitted, by analytic continuation), and with no level moved. Each estimates a band of the photoelectron spectrum, without spin–orbit coupling, though beyond about 20 eV a real band often breaks up into satellites. Levels that DFT puts deeper than 40 eV only keep DFT's energies, and are marked so. A level's make-up is Löwdin's, in the free atoms' orbitals.", "dipole_and_polarisability": "ωB97M-V without its VV10 term, in PySCF, with all electrons in x2c-TZVPPall and diffuse functions. The polarisability is the electronic part alone, from the dipole in small static fields."}, "checks_against_measurements": ["On 1 measured peak cross section of a transition metal's compound, BEB on Hartree–Fock's levels is off by 0.30 Å² (2.0%), but that is too few to judge. BEB on G₀W₀'s levels is off by 9.7%.", "The rates, and the cross sections away from the peak, aren't checked.", "On 23 measured first photoelectron bands of transition metals' compounds (mostly closed shells), G₀W₀ is off by a mean of 0.25 eV (2.6%) and at most 0.7 eV, which passes the limit of 5% that was set beforehand. Their deeper levels aren't checked.", "On 16 measured polarisabilities (of hydrides, halides, three metallocenes and OsO4), ωB97M-V is off by a mean of 0.31 Å³ (3.6%), which passes the limit of 6% that was set beforehand, as do its trends. It had no case like this one, so this counts as unchecked."], "vertical_ionisation_energy_eV": {"ωB97M-V": 11.1, "PBE0-D3(BJ)": 10.56, "r²SCAN-D4": 10.29, "B2GP-PLYP-D3(BJ)": 10.91, "CCSD(T)": 11.18}, "Hartree–Fock_orbitals_[binding_eV,kinetic_eV,electrons]": [[12.0, 22.3, 4, "moved to the ionisation energy"], [12.6, 22.2, 8], [13.2, 19.6, 2], [13.3, 27.2, 4], [14.1, 21.2, 2], [15.5, 15.0, 4], [24.8, 10.1, 2], [28.7, 15.7, 6], [45.8, 56.8, 6], [73.5, 32.6, 2]], "BEB_cross_section_Å²": {"12 eV": 0.224, "15 eV": 2.34, "20 eV": 6.88, "30 eV": 12.4, "50 eV": 16.6, "70 eV": 17.2, "100 eV": 16.4, "200 eV": 12.6, "500 eV": 7.2, "1000 eV": 4.32}, "its_peak": {"eV": 68, "Å²": 17.2}, "BEB_rate_coefficient_for_Maxwellian_electrons_m³_per_s": {"kT = 2 eV": {"value": 3.1e-16, "with_the_methods'_highest_and_lowest_ionisation_energies": [3e-16, 4e-16]}, "kT = 3 eV": {"value": 3.1e-15, "with_the_methods'_highest_and_lowest_ionisation_energies": [3.1e-15, 3.6e-15]}, "kT = 5 eV": {"value": 2.3e-14, "with_the_methods'_highest_and_lowest_ionisation_energies": [2.3e-14, 2.5e-14]}, "kT = 10 eV": {"value": 1.2e-13, "with_the_methods'_highest_and_lowest_ionisation_energies": [1.2e-13, 1.3e-13]}}, "on_G₀W₀'s_levels": {"G₀W₀_levels_[binding_eV,kinetic_eV,electrons,make-up]": [[11.3, 23.1, 4, "86% Cl 3p"], [11.8, 23.0, 8, "91% Cl 3p"], [12.3, 28.7, 4, "85% Cl 3p"], [12.4, 21.9, 2, "53% Cl 3p, 31% As 4p"], [13.1, 19.6, 2, "59% Cl 3p, 24% As 4p"], [14.9, 15.1, 4, "50% H 1s, 46% As 4p"], [22.4, 10.2, 2, "61% As 4s, 33% H 1s"], [23.9, 15.9, 6, "90% Cl 3s"], [40.1, 56.2, 6, "98% Sc 3p", "DFT's"], [63.0, 32.2, 2, "98% Sc 3s", "DFT's"]], "BEB_cross_section_Å²": {"12 eV": 0.259, "15 eV": 3.15, "20 eV": 8.07, "30 eV": 14.2, "50 eV": 18.5, "70 eV": 19.0, "100 eV": 18.0, "200 eV": 13.7, "500 eV": 7.82, "1000 eV": 4.68}, "its_peak": {"eV": 66, "Å²": 19.0}, "BEB_rate_coefficient_for_Maxwellian_electrons_m³_per_s": {"kT = 2 eV": 4e-16, "kT = 3 eV": 3.9e-15, "kT = 5 eV": 2.7e-14, "kT = 10 eV": 1.4e-13}, "agreement": "Its first level, at 11.25 eV, is 1% above ωB97M-V's vertical ionisation energy. Its peak is 11% above that on Hartree–Fock's levels, and its rate at kT = 3 eV is 26% above theirs."}, "in_ωB97M-V": {"dipole_moment_D": 4.19, "mean_polarisability_Å³": 16.1}, "atoms_in_ωB97X-D3(BJ)_Å": "Sc 0.000 0.000 0.000; Cl 1.673 -0.938 -1.249; Cl -1.647 1.194 -1.050; Cl -0.311 -0.694 2.160; As 1.464 2.205 0.715; H 1.983 3.109 -0.362; H 2.736 1.996 1.481; H 0.825 3.234 1.598", "run_times": ["ωB97X-D3(BJ) relaxations of a neutral species, with its vibrations, and its single points in four functionals and with spin–orbit coupling, and its ions at that structure, its Hartree–Fock orbitals and its dipole in small fields, in PySCF (8 atoms): 903 s on 8 vCPUs (AMD EPYC).", "ωB97X-D3(BJ) single points of a neutral and its cation, with the neutral's Hartree–Fock orbitals and G0W0 levels, in PySCF (8 atoms): 131 s on 4 vCPUs (AMD EPYC)."]}